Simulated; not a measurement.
{"formula": "Mo6O11", "space_group": "P-1", "property": "relaxed structure and formation energy", "method": {"name": "r²SCAN+U (U = 2.7 eV on Mo)", "program": "our DFT code", "known_error": "On oxides and halides with a U in our tests, it missed measured formation enthalpies by 0.03 eV per atom and volumes by 1% on average. Its competing phases and elements may have used any of our builds. Put on one zero, their energies agreed within 0.13 meV per atom in nine of ten, but about one magnetic run in fifty ended in another state."}, "notes": ["A learned potential took the relaxation's first steps, and DFT finished it. No distortion of lower symmetry was looked for, except any that an order of spins or orbitals brings, so the crystal may be unstable against one.", "The hull is built from a list of measured and predicted phases of these elements, in the same method. Most of those were relaxed by a learned potential and then loosely by DFT, which in a few left the potential's cell as it was.", "The energies of the metals with a U, and of O₂, F₂ and Cl₂, each have a shift that is fitted to measured formation enthalpies.", "The states at the Fermi level are averaged over about 0.1 eV.", "A label such as Mo1 counts that element's sites, in the structure's order.", "The formation energy is relative to Mo's fitted energy and O₂'s fitted energy.", "Our list of phases has no other structure of this formula, so none was compared.", "In r²SCAN+U, our DFT code puts Mo₂O₃, of which our lists have no measured sample, 0.2 eV per Mo below a mixture of Mo and MoO₂, with the metal at its fitted energy. VASP, whose U acts on other orbitals, puts it 0.1 eV above. So the energy of a reaction in which trivalent Mo changes its valence is unsure by a few tenths of an eV per Mo, which can bear on the energy above the hull.", "r²SCAN+U can choose the wrong magnetic order, or give one to a crystal that really has none."], "caution": "Some of these results are doubtful; see the notes after them.", "structure": {"cell": {"a": 5.691, "b": 7.409, "c": 10.037, "alpha": 88.89, "beta": 82.66, "gamma": 73.07}, "sites": [["Mo", "2i", 0.1684, 0.3058, 0.0583], ["Mo", "2i", 0.1778, 0.8071, 0.0559], ["Mo", "2i", 0.2291, 0.3574, 0.4141], ["Mo", "2i", 0.2327, 0.8577, 0.413], ["Mo", "2i", 0.3106, 0.4333, 0.7602], ["Mo", "2i", 0.3129, 0.9277, 0.7614], ["O", "2i", 0.013, 0.0875, 0.1184], ["O", "2i", 0.0518, 0.4212, 0.2493], ["O", "2i", 0.098, 0.6394, 0.4715], ["O", "2i", 0.1263, 0.9801, 0.6031], ["O", "2i", 0.1857, 0.2059, 0.8422], ["O", "2i", 0.2232, 0.5443, 0.9596], ["O", "2i", 0.3487, 0.7319, 0.2246], ["O", "2i", 0.3614, 0.0752, 0.3543], ["O", "2i", 0.4107, 0.3066, 0.5716], ["O", "2i", 0.4389, 0.6493, 0.7004], ["O", "2i", 0.4741, 0.8437, 0.925]], "relaxed_in": "r²SCAN+U (U = 2.7 eV on Mo)", "before_relaxation": {"source": "a guess, made by putting other elements into another crystal's structure, and relaxing or resizing it with learned potentials", "space_group": "P-1", "cell": {"a": 5.801, "b": 7.484, "c": 10.223, "alpha": 88.45, "beta": 82.08, "gamma": 72.76}, "sites": [["Mo", "2i", 0.1717, 0.304, 0.0616], ["Mo", "2i", 0.1838, 0.8055, 0.0578], ["Mo", "2i", 0.2303, 0.3573, 0.414], ["Mo", "2i", 0.2343, 0.8562, 0.4139], ["Mo", "2i", 0.3058, 0.4357, 0.7593], ["Mo", "2i", 0.3084, 0.9298, 0.7601], ["O", "2i", 0.0098, 0.087, 0.1156], ["O", "2i", 0.0493, 0.419, 0.2537], ["O", "2i", 0.0975, 0.6394, 0.4692], ["O", "2i", 0.1159, 0.9829, 0.6047], ["O", "2i", 0.1788, 0.2132, 0.8478], ["O", "2i", 0.2166, 0.5444, 0.9597], ["O", "2i", 0.3575, 0.7329, 0.2249], ["O", "2i", 0.3651, 0.0749, 0.3566], ["O", "2i", 0.4119, 0.3053, 0.5715], ["O", "2i", 0.4384, 0.6483, 0.6987], ["O", "2i", 0.4695, 0.8432, 0.9229]]}}, "values": {"formation_energy_eV_per_atom": -1.972, "energy_above_hull_meV_per_atom": 43, "band_gap_eV": 0.0, "states_at_fermi_level_per_eV_per_atom": 0.07, "unenhanced_sommerfeld_coefficient_mJ_per_K2_per_mol_of_atoms": 0.16, "density_g_per_cm3": 6.22, "volume_Å3_per_atom": 11.81, "magnetic_order": "antiferromagnetic", "kind_of_order_is_decided_in_this_method": true, "net_moment_μB_per_formula_unit": 0.0, "dimensions_of_bonding": 3, "is_polar": false, "nearest_neighbours_Å": {"Mo–O": 1.97}, "neighbours": {"Mo1 and Mo2": "6 O at 2.04 to 2.29 Å and 1 Mo at 2.73 Å [MoO₆ octahedron, uneven bonds, angles 79 to 103°]", "Mo3, Mo4, Mo5 and Mo6": "6 O at 1.97 to 2.13 Å [MoO₆ octahedron, angles 77 to 103°]", "O1 and O6": "4 Mo at 2.09 to 2.21 Å", "O2, O3, O4, O7, O8, O9, O10 and O11": "3 Mo at 1.97 to 2.08 Å", "O5": "4 Mo at 2.12 to 2.29 Å"}, "lowest_mixture_of_other_formulas": [{"formula": "MoO2", "space_group": "P4_2/mnm", "share_of_atoms": 0.706, "formation_energy_eV_per_atom": -2.052, "structure_is_from": "the Materials Project"}, {"formula": "Mo2O3", "space_group": "R-3c", "share_of_atoms": 0.294, "formation_energy_eV_per_atom": -1.926, "structure_is_by_analogy": true}], "energy_above_that_mixture_meV_per_atom": 43}, "notes_on_the_results": {"notes": ["Through their 6 O, Mo1 and Mo2 each share a face with 1 Mo, edges with 3 Mo, and corners with 7 Mo (Mo–O–Mo 122 to 137°). Through their 6 O, Mo3 and Mo4 each share edges with 2 Mo, and corners with 8 Mo (Mo–O–Mo 126 to 131°). Through their 6 O, Mo5 and Mo6 each share edges with 3 Mo, and corners with 8 Mo (Mo–O–Mo 124 to 137°).", "Without a learned potential's first steps, DFT ends in a similar structure, which isn't clearly lower.", "The relaxed crystal is itself among the listed phases, one built by analogy with a form of Cr₆O₁₁.", "Occupations of the d shells' natural orbitals, out of 1 for each spin, with U = 2.7 eV on Mo: Mo1, majority 0.98, 0.95, 0.91, 0.31 × 2 and minority 0.26, 0.25, 0.16, 0.11, 0.10; Mo2, majority 0.98, 0.97, 0.90, 0.31, 0.29 and minority 0.26, 0.25, 0.16, 0.11, 0.09; Mo3, majority 0.98, 0.87, 0.52, 0.37, 0.34 and minority 0.31, 0.29, 0.16, 0.14, 0.11; Mo4, majority 0.98, 0.89, 0.56, 0.37, 0.34 and minority 0.30, 0.29, 0.15, 0.14, 0.10. Other sites are left out.", "The electrons with a U may settle in several states, and this is the lowest that a search found in this cell.", "The crystal comes out as a metal with its U, which suits insulators: a U favours moments, and an order of charges or orbitals that would open a gap can be missed.", "A U works against bonds between atoms of Mo or W, and favours moments in their place: in our tests with r²SCAN, it removed the pairs of MoO₂'s measured structure, and took the real La₂Mo₂O₇ from 9 to 67 meV per atom above the hull. This crystal has such bonds, so its energy above the hull is probably too high. Here such atoms have moments and lie near enough to bond, so those moments, the structure and any gap may be false."]}, "run_times": {"relaxation_and_ground_state": ["The learned potential PET-MAD, first guess at the structure, which DFT may not use (34 atoms): 18 s on 4 vCPUs (AMD EPYC).", "Our DFT code, r²SCAN+U single point, 3 runs (34 atoms, spin-polarised): from 28 s (32 k-points, light settings) to 5.2 min (24 k-points) on 16 vCPUs, summing to 6.2 min.", "Our DFT code, r²SCAN+U search for the lowest filling of the orbitals, 2 runs (spin-polarised, light settings): 57 s (68 atoms, 6 k-points) and 4.3 min (34 atoms, 12 k-points) on 16 vCPUs.", "Our DFT code, r²SCAN+U search for the lowest filling of the orbitals, 3 runs (34 atoms, 8 k-points, spin-polarised, light settings): 20 s to 18 min each on 4 vCPUs, summing to 27 min.", "Our DFT code, r²SCAN+U single point, 147 runs: from 6 s (34 atoms, 18 k-points, spin-polarised, light settings) to 19 min (68 atoms, 140 k-points, spin-polarised) on 16 vCPUs, summing to 1.9 h.", "Our DFT code, r²SCAN+U relaxation, 21 runs (spin-polarised): from 82 s (34 atoms, 105 k-points, 9 steps) to 23 min (34 atoms, 105 k-points, 14 steps) on 16 vCPUs, summing to 96 min.", "Our DFT code, r²SCAN+U single point with band energies (68 atoms, 140 k-points, bands at 166 k-points, spin-polarised): 7.8 min on 16 vCPUs (Intel Xeon).", "Together these used 63 vCPU-hours."]}}